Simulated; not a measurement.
{"formula": "Cs2In2(Te4O10)(TeO3)2", "space_group": "P-1", "property": "the gap in a hybrid made for molecules, with unscreened exchange at long range", "method": {"name": "a long-range corrected hybrid, starting from the crystal as relaxed in r²SCAN", "program": "dft", "settings": {"hybrid": "CAM-B3LYP"}, "run_in": "CAM-B3LYP", "as_run": ["The DFT code calculated the crystal as relaxed in r²SCAN, with no atom moved, in CAM-B3LYP, which has 19% exact exchange at short range and 65% at long range, with parameters fitted to molecules."], "in_general": "CAM-B3LYP (Yanai et al., 2004) and LC-ωPBE (Vydrov and Scuseria, 2006) lack a crystal's screening. Spin–orbit coupling and zero-point motion are left out. Allowing for those, in our tests CAM-B3LYP's gaps were 1 to 3 eV too wide in semiconductors and main-group oxides, and LC-ωPBE's 4 to 5, reaching 5 and 7 with partly filled d shells. CAM-B3LYP was within about 1 eV in alkali halides and alkaline-earth fluorides. The DFT code gives the levels and the moments. Our own scripts find the band edges, taking levels between the k-mesh's points from a like hybrid of shorter range."}, "notes": ["The DFT code calculated the crystal as relaxed in r²SCAN, with no atom moved, in CAM-B3LYP, which has 19% exact exchange at short range and 65% at long range, with parameters fitted to molecules."], "structure": {"cell": {"a": 5.831, "b": 7.849, "c": 11.349, "alpha": 79.27, "beta": 89.44, "gamma": 70.03}, "sites": [["Cs", "2i", 0.1743, 0.6128, 0.3385], ["In", "1a", 0, 0, 0], ["In", "1f", 0.5, 0, 0.5], ["Te", "2i", 0.0721, 0.8276, 0.6524], ["Te", "2i", 0.2191, 0.5136, 0.9206], ["Te", "2i", 0.4856, 0.0227, 0.1655], ["O", "2i", 0.1108, 0.4708, 0.1016], ["O", "2i", 0.1683, 0.222, 0.4278], ["O", "2i", 0.1724, 0.7611, 0.9194], ["O", "2i", 0.2278, 0.5778, 0.7341], ["O", "2i", 0.2413, 0.127, 0.9025], ["O", "2i", 0.2761, 0.8928, 0.1477], ["O", "2i", 0.2884, 0.8168, 0.5296], ["O", "2i", 0.4076, 0.0775, 0.6733]], "relaxed_in": "r²SCAN", "starting_structure": "a measured one from the Crystallography Open Database"}, "values": {"band_gap_by_CAM-B3LYP_in_eV": 7.38}, "notes_on_the_results": {"notes": ["Band gap (CAM-B3LYP): 7.38 eV, indirect, from a point near k = (0.22, 0.54, 0.47) to a point near k = (0.5, 0.3, 0.33). The least direct gap is 7.44 eV, at a point near k = (0.43, 0.62, 0.54). r²SCAN's own gap is 3.55 eV, and its least direct gap is 3.60 eV. Here k is in the reciprocal axes of the conventional cell."]}, "run_times": {"this_calculation": ["CAM-B3LYP single point (26 atoms, 18 k-points): 4.4 min on 16 vCPUs (AMD EPYC).", "The DFT code, double-range-separated hybrid single point with band energies (26 atoms, 18 k-points, bands at 9 k-points): 10 min on 16 vCPUs (Intel Xeon).", "Together these used 3.9 vCPU-hours."]}}